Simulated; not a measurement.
{"material": "CrGe on CdTe(001)", "family": "semiconductors under one contact", "design": {"semiconductor": "CdTe", "face": "(001)", "contact": "CrGe"}, "name": "CrGe on CdTe(001)", "semiconductor": "CdTe", "semiconductor_face": "(001)", "contact": "CrGe", "contact_structure": "FeSi type", "contact_space_group": "P2_13", "spin": "collinear, started from parallel moments", "terminating_element": null, "segregated_element": null, "method": "Periodic cells of alternating semiconductor and contact, each with two interfaces and its own orientation of the contact, which takes the strain. The learned potential PET-MAD chose each cell's endings and arrangement. Our DFT code then relaxed all but the semiconductor's middle in r²SCAN (PAW, 480 eV). A barrier joins r²SCAN's Fermi level to the bulk's HSE06 band edges through the electrostatic potential in that middle, with spin–orbit coupling in the valence edge. It and the interface energy are means of the cell's two interfaces. The interface energy is against the bulk semiconductor and the strained contact, whose strain energy is r²SCAN's, at the chemical potentials given, which are in the middle of any range that is left free, and against the pure element for any added atoms. What any stress in that crystal adds to their difference is taken out. The comparison with measurements doesn't test that strain energy. The interface energy with no reservoir has each cell at the potentials that favour it least, of those that the two crystals allow. A relaxation has settled once its forces are under 0.12 eV/Å and the next step promises under 0.03 eV, or once they are under 0.35 eV/Å and two steps have gained under 0.03 eV.", "check_against_measurements": {"summary": "The calculated electron barriers were compared with 84 published values, for cleanly laid metals and a few silicides on 16 semiconductors, and their difference between two semiconductors under one contact was 0.42 eV off (root mean square), or 0.38 eV without two partly finished cases. Diamond, SiC, GaN and ZnO were then set aside, as their barriers had been 0.6 to 1.2 eV off in separate checks of changing the contact, and on the other eleven it was 0.30 eV off, against 0.58 eV for predicting none, with barriers that were 0.16 eV too low on average, and nearly 0.4 eV on ZnS, ZnTe and CdTe. The difference between two contacts on one III–V crystal was worse than predicting none, and so was that between two nitrides or other such compounds on Si or Ge. On Ge, counting a later comparison, six of the seven contacts that were calculated under 0.35 eV measure 0.49 to 0.60. The ordered alloys, InAs, GaSb, AlSb, AlP, BP, BAs, BeTe, CdSe, the polar faces of CdS, compound contacts on any of these but Si and Ge, hole barriers, interface energies and the effect of changing the face are unchecked.", "properties": {"electron barrier": {"bar": "missed, with an error in a change of 0.42 eV, against a bar of 0.40 and 1.50 for predicting no change, once two partly finished cases are counted", "least_change_taken_as_resolved": "0.45 eV"}}, "failed": {"a barrier's change between two contacts on one III–V crystal": "an error in a change of 0.22 eV, against a bar of 0.40 and 0.17 for predicting no change", "a barrier's change between two nitrides or other such compounds on Si or Ge": "an error in a change of 0.36 eV, against a bar of 0.40 and 0.26 for predicting no change"}}, "notes": ["with one cell, the barrier is that of the arrangement found, and another search could give a different one", "every interface is clean and at 0 K; the search lets the outer 3 to 4 Å of each crystal mix, which for a reactive metal can take up most or all of the contact, as that may be only 11 Å thick", "the search is short and can miss the lowest arrangement, and the barriers have no image lowering or band bending", "the k-mesh is shifted to leave out the zone's centre, so states at a band's very edge aren't sampled; a negative barrier means that the Fermi level lies in the band, and its size is rough", "VASP supplied the band edges' small steps from the k-mesh to the true extrema, and the spin–orbit shift"], "caution": "Some of these results are doubtful; see the notes after them.", "electron_barrier_eV": 0.29, "hole_barrier_eV": 0.95, "hse06_band_gap_eV": 1.24, "interface_energy_J_per_m2": 0.71, "interface_energy_with_no_reservoir_J_per_m2": 0.93, "values_are": "means over the cells", "cells_without_a_result": 0, "barrier_standard_error_eV": 0.15, "barrier_standard_error_is": "from the difference between a cell's two interfaces", "chemical_potentials_against_the_elements_eV": {"Cd": -0.57, "Te": -0.57, "Cr": -0.03, "Ge": -0.03}, "cells": [{"contact_face": "(100)", "contact_strains_percent": [-3.5, -3.5], "area_angstrom2": 43.0, "formula": "Cd14Cr24Ge24Te16", "electron_barrier_eV": 0.29, "hole_barrier_eV": 0.95, "interface_energy_J_per_m2": 0.71, "rough_electron_barriers_at_the_semiconductors_upper_and_lower_faces_from_the_field_in_its_middle_eV": [0.44, 0.15], "k_mesh": [4, 4, 1], "largest_force_eV_per_angstrom": 0.097, "relaxation_settled": true, "thickest_mixed_layer_angstrom": 0.0, "contact_atoms": 48, "contact_atoms_over_3.6_angstrom_from_the_semiconductors": 36, "structure_from_the_learned_potential": {"lattice_angstrom": [[4.639, 4.639, 0.0], [-4.639, 4.639, 0.0], [-0.978, -0.469, 38.798]], "species": ["Ge", "Ge", "Cr", "Cr", "Ge", "Ge", "Cr", "Cr", "Cr", "Cr", "Ge", "Ge", "Te", "Te", "Cd", "Cd", "Te", "Te", "Cd", "Cd", "Te", "Te", "Cd", "Cd", "Te", "Te", "Cd", "Cd", "Te", "Te", "Cd", "Cd", "Te", "Te", "Cd", "Cd", "Te", "Te", "Cd", "Cd", "Te", "Te", "Ge", "Ge", "Cr", "Cr", "Cr", "Cr", "Ge", "Ge", "Cr", "Cr", "Ge", "Ge", "Cr", "Cr", "Ge", "Ge", "Ge", "Ge", "Cr", "Cr", "Cr", "Cr", "Ge", "Ge", "Ge", "Ge", "Cr", "Cr", "Cr", "Cr", "Ge", "Ge", "Ge", "Ge", "Cr", "Cr"], "cartesian_positions_angstrom": [[1.798, 2.106, -15.285], [1.799, 6.744, -15.285], [-0.575, 3.146, -15.3], [-0.574, 7.785, -15.298], [-0.538, 5.323, -14.285], [-0.538, 0.685, -14.285], [-2.882, 4.302, -14.125], [1.758, 4.303, -14.124], [-1.953, 6.934, -13.05], [-1.954, 2.294, -13.05], [0.333, 2.671, -12.831], [0.334, 7.307, -12.83], [-2.211, 4.71, -11.511], [2.428, 4.709, -11.51], [0.146, 4.627, -9.817], [-4.492, 4.627, -9.817], [-0.023, 2.312, -8.211], [-0.023, 6.954, -8.211], [-2.35, 2.32, -6.535], [2.289, 2.32, -6.535], [-2.32, 4.639, -4.92], [2.32, 4.639, -4.92], [4.639, 4.639, -3.28], [0.0, 4.639, -3.28], [0.0, 2.32, -1.64], [0.0, 6.959, -1.64], [2.32, 6.959, 0.0], [2.32, 2.32, 0.0], [-2.32, 4.639, 1.64], [2.32, 4.639, 1.64], [4.639, 4.639, 3.28], [0.0, 4.639, 3.28], [0.0, 2.32, 4.92], [0.0, 6.959, 4.92], [2.311, 6.968, 6.554], [2.311, 2.329, 6.554], [-2.183, 4.647, 8.19], [2.456, 4.648, 8.191], [-4.37, 4.566, 9.927], [0.268, 4.565, 9.927], [-1.226, 2.286, 11.278], [-1.225, 6.925, 11.28], [1.719, 4.305, 12.532], [-2.92, 4.304, 12.532], [4.072, 4.726, 12.675], [-0.568, 4.725, 12.676], [-1.584, 2.664, 13.879], [-1.584, 7.302, 13.88], [0.769, 6.3, 13.96], [0.769, 1.662, 13.959], [0.774, 3.837, 14.978], [0.773, 8.476, 14.978], [3.155, 4.885, 14.948], [-1.484, 4.885, 14.949], [1.721, 6.202, 16.308], [-2.919, 6.202, 16.308], [-0.662, 7.191, 16.38], [-0.662, 2.552, 16.38], [-2.97, 3.968, 17.304], [1.67, 3.968, 17.304], [-0.56, 4.964, 17.402], [4.079, 4.965, 17.402], [-1.582, 2.632, 18.683], [-1.582, 7.27, 18.684], [0.816, 6.291, 18.796], [0.816, 1.652, 18.796], [3.134, 4.859, 19.685], [-1.505, 4.859, 19.685], [0.736, 8.52, 19.8], [0.737, 3.882, 19.8], [1.761, 6.185, 21.08], [-2.878, 6.185, 21.08], [-0.654, 7.18, 21.177], [-0.654, 2.542, 21.176], [-2.985, 3.96, 22.109], [1.655, 3.96, 22.11], [-0.603, 4.938, 22.161], [4.036, 4.939, 22.161]]}, "structure_relaxed_in_r2scan": {"lattice_angstrom": [[4.639, 4.639, 0.0], [-4.639, 4.639, 0.0], [-0.772, -0.685, 39.648]], "species": ["Ge", "Ge", "Cr", "Cr", "Ge", "Ge", "Cr", "Cr", "Cr", "Cr", "Ge", "Ge", "Te", "Te", "Cd", "Cd", "Te", "Te", "Cd", "Cd", "Te", "Te", "Cd", "Cd", "Te", "Te", "Cd", "Cd", "Te", "Te", "Cd", "Cd", "Te", "Te", "Cd", "Cd", "Te", "Te", "Cd", "Cd", "Te", "Te", "Ge", "Ge", "Cr", "Cr", "Cr", "Cr", "Ge", "Ge", "Cr", "Cr", "Ge", "Ge", "Cr", "Cr", "Ge", "Ge", "Ge", "Ge", "Cr", "Cr", "Cr", "Cr", "Ge", "Ge", "Ge", "Ge", "Cr", "Cr", "Cr", "Cr", "Ge", "Ge", "Ge", "Ge", "Cr", "Cr"], "cartesian_positions_angstrom": [[1.477, 2.356, -15.621], [1.477, 6.995, -15.622], [-0.914, 3.234, -15.728], [-0.914, 7.874, -15.728], [-1.025, 5.472, -14.804], [-1.025, 0.833, -14.804], [-3.353, 4.564, -14.463], [1.286, 4.564, -14.463], [-2.22, 6.88, -12.983], [-2.22, 2.241, -12.984], [0.092, 2.608, -13.309], [0.092, 7.247, -13.309], [-2.284, 4.597, -11.481], [2.355, 4.597, -11.481], [0.048, 4.66, -9.823], [-4.591, 4.66, -9.823], [0.005, 2.332, -8.192], [0.005, 6.97, -8.192], [-2.316, 2.318, -6.551], [2.323, 2.318, -6.551], [-2.32, 4.639, -4.92], [2.32, 4.639, -4.92], [4.639, 4.639, -3.28], [0.0, 4.639, -3.28], [0.0, 2.32, -1.64], [0.0, 6.959, -1.64], [2.32, 6.959, 0.0], [2.32, 2.32, 0.0], [-2.32, 4.639, 1.64], [2.32, 4.639, 1.64], [4.639, 4.639, 3.28], [0.0, 4.639, 3.28], [0.0, 2.32, 4.92], [0.0, 6.959, 4.92], [2.302, 6.971, 6.568], [2.302, 2.332, 6.568], [-2.094, 4.652, 8.195], [2.545, 4.652, 8.195], [-4.232, 4.632, 9.989], [0.407, 4.632, 9.989], [-1.207, 2.326, 11.229], [-1.207, 6.966, 11.229], [1.627, 4.319, 12.828], [-3.012, 4.319, 12.828], [3.974, 4.796, 12.636], [-0.665, 4.796, 12.636], [-1.796, 2.427, 14.014], [-1.796, 7.066, 14.014], [0.548, 6.177, 14.337], [0.548, 1.538, 14.337], [0.634, 3.76, 15.254], [0.634, 8.399, 15.254], [3.024, 4.642, 15.16], [-1.615, 4.642, 15.16], [1.642, 6.078, 16.559], [-2.997, 6.078, 16.559], [-0.757, 7.029, 16.692], [-0.757, 2.39, 16.692], [-3.044, 3.85, 17.566], [1.595, 3.85, 17.566], [-0.664, 4.806, 17.705], [3.975, 4.806, 17.705], [-1.653, 2.503, 19.061], [-1.653, 7.142, 19.06], [0.738, 6.218, 19.09], [0.738, 1.579, 19.09], [3.059, 4.724, 20.092], [-1.58, 4.724, 20.092], [0.67, 8.44, 20.112], [0.67, 3.801, 20.112], [1.658, 6.138, 21.478], [-2.981, 6.138, 21.478], [-0.72, 7.093, 21.609], [-0.72, 2.454, 21.609], [-3.075, 3.912, 22.474], [1.564, 3.912, 22.474], [-0.682, 4.868, 22.63], [3.957, 4.868, 22.63]]}}], "notes_on_the_results": {"notes": ["in cell 1 the two interfaces together are rich in the semiconductor's anions, as the search could choose among a face's endings and add atoms; a real contact with fewer to draw on could have another barrier", "the search could add or remove atoms at the chemical potentials given, as if from a reservoir, and the interface energy includes what that gained; had the two crystals been their only source, with pure elements left over, the same cells would give 0.93 J/m², or less if those elements reacted in turn", "the calculated gap is 0.2 to 0.4 eV narrower than the measured one", "the learned potential has no spin; in r²SCAN the moments were started parallel, and some may have turned over; no other start was tried, though another order may lie lower, and the real crystal may be antiferromagnetic or nonmagnetic"]}, "run_times": ["structure search with the learned potential PET-MAD (78 atoms): 325 s on 16 vCPUs (Intel Xeon).", "r²SCAN relaxation in our DFT code (78 atoms): 2,826 s on 16 vCPUs (AMD EPYC).", "r²SCAN single point in our DFT code (78 atoms): 1,790 s on 16 vCPUs (AMD EPYC).", "r²SCAN relaxation of the bulk contact, strained and unstrained, in our DFT code (8 atoms): 180 s on 4 vCPUs (AMD EPYC)."]}